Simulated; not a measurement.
{"formula": "AgMgMnCl6", "space_group": "P-31c", "property": "Bader charges", "method": {"name": "r²SCAN+U (U = 1.7 eV on Mn), with Bader's analysis of the density", "program": "our DFT code", "known_error": "In our tests on over 100 crystals, our DFT code's and VASP's mean charges of an element differed by 0.01 e in the median, and by about 0.3 e at most, in perchlorates, where our DFT code's match a calculation with all the electrons."}, "notes": ["A Bader charge is not an oxidation state: in a salt it's usually smaller, and in an alloy it also counts how the atoms share the space.", "Our own script averages the atoms' charges, and gives any maximum of the density on a bond between two like atoms of a non-metal or metalloid to those atoms.", "Electrons between the atoms, as in an electride, count as an atom's unless the density has a maximum there.", "The remaining notes are on the crystal's structure and ground state.", "r²SCAN+U can choose the wrong magnetic order, or give one to a crystal that really has none."], "caution": "The crystal's structure or ground state is in some doubt; see the notes after the results.", "values": {"mean_charges_e": {"Ag": 0.79, "Mg": 1.74, "Mn": 1.55, "Cl": -0.68}, "mean_basin_volumes_Å3": {"Ag": 18.2, "Mg": 5.5, "Mn": 10.1, "Cl": 27.8}}, "structure": {"cell": {"a": 6.298, "c": 11.687}, "sites": [["Ag", "2b", 0, 0, 0], ["Mg", "2c", "1/3", "2/3", 0.25], ["Mn", "2d", "2/3", "1/3", 0.25], ["Cl", "12i", 0.0066, 0.3528, 0.6314]], "relaxed_in": "r²SCAN+U (U = 1.7 eV on Mn)", "starting_structure": "a calculated one from the Alexandria database"}, "ground_state": {"method": "r²SCAN+U", "program": "our DFT code", "energy_above_hull_meV_per_atom": 23, "magnetic_order": "ferromagnetic"}, "notes_on_the_results": {"notes": ["The remaining notes are on the crystal's structure and ground state.", "The Mn ions lie on a symmetry axis and, by a rough count from the net moment, may have their d level partly filled. Uniform strains that split it led to no clearly lower state, but no run started from a Jahn–Teller distortion that alternates from ion to ion. So r²SCAN+U could have missed a gap that needs such a distortion, or an order of the orbitals or charges.", "The crystal comes out as a metal with its U, which suits insulators: a U favours moments, and an order of charges or orbitals that would open a gap can be missed."]}, "run_times": {"this_property": ["Our DFT code, r²SCAN+U single point with Bader charges (18 atoms, 320 k-points, spin-polarised): 75 s on 16 vCPUs (Intel Xeon)."]}}